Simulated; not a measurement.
{"title": "First ligand exchange, on hydroxylated β-Ga₂O₃(010), with 5.8 terminal OH and 5.8 bridging OH per nm²: Ga(iPr)₃ binds at O–H and loses iPr as C₃H₈", "sort": "first ligand exchange", "process": "Steps of this sort occur in a precursor's half-cycle of atomic layer deposition. These molecules and this surface are one of many combinations that were calculated for comparison, and need not be a working process.", "equation": "O–H* + Ga(iPr)₃ → O–Ga(iPr)₂* + C₃H₈", "notation": "A star marks what is bound to the surface. iPr is isopropyl.", "surface": "hydroxylated β-Ga₂O₃(010), with 5.8 terminal OH and 5.8 bridging OH per nm²", "molecules": ["Ga(iPr)₃, triisopropylgallium", "C₃H₈, propane"], "series": [{"series": "on several surfaces: Ga(iPr)₃ binds at X–H and loses iPr as C₃H₈", "what_changes": "the surface", "here": "hydroxylated β-Ga₂O₃(010), with 5.8 terminal OH and 5.8 bridging OH per nm²"}, {"series": "on hydroxylated β-Ga₂O₃(010), with 5.8 terminal OH and 5.8 bridging OH per nm²: GaL₃ binds at O–H and loses L as HL", "what_changes": "the ligand L", "here": "iPr"}], "method": {"slab": "The slab was cut from the bulk crystal, with 6 planes, of which the lowest 2 are held. Water was split on it, at places that were sought with the learned potential PET-MAD and ranked in r²SCAN+rVV10. Its back has the same ending, which is held too. The cell has r²SCAN+rVV10's own lattice constants. For this record DFT relaxed all but the 64 held atoms of the slab's 168 (Ga₄₈H₃₂O₈₈), in a periodic cell of 11.59 by 12.21 Å at 104° (1.37 nm²) that is 30 Å high.", "dft": "Plane-wave PAW DFT in our DFT code, with a cutoff of 540 eV (around which the plane waves fade out), the Γ point alone, Gaussian smearing of 0.01 eV and a dipole correction. Each gas is one molecule in a box, at the same cutoff. Structures were converged on r²SCAN+rVV10's own forces, to 0.03 eV/Å unless a doubt says otherwise, by our optimiser, in which a learned potential only chooses the next point. Each energy is then a single point with a search for lower electronic states, magnetic ones included. The values in HSE06-D3(BJ), rev-vdW-DF2 and RPBE are such single points on r²SCAN+rVV10's structures, and not those methods' own minima or saddles. RPBE has no dispersion term, so can put a state that dispersion binds, as it does a large adsorbed molecule, far too high.", "search": "Paths were searched with the potential PET-MAD (PET-MAD-S 1.6, learned from r²SCAN without spin), with D3(BJ) added. From 32 choices of reacting atoms it relaxed 273 poses with the bonds half made, tried to climb from 38 of them to saddles, and drove the bonds from 20 other starts, and found 52 paths, repeats included. The choices were of these sorts: at an OH bonded to one Ga, with that group's own hydrogen; at an OH bonded to one Ga, with the proton of a neighbour, an OH bonded to one Ga; at an OH bonded to one Ga, with the proton of a neighbour, an OH bonded to two Ga; at an OH bonded to two Ga, with that group's own hydrogen, from a start that also touches an OH bonded to one Ga; at an OH bonded to one Ga, with that group's own hydrogen, from a start that also touches an OH bonded to two Ga. A second learned potential made 192 further searches for saddles and relaxed 200 poses of the adsorbed gas. The path that is given began as the second potential's proposal. 9 of the lowest paths were then tried in DFT. The record gives one that runs downhill from the gas if there is one, and otherwise the lowest, preferring those without side reactions. Each saddle has a negative curvature in DFT, and was followed down on both sides. A lower path, or another reaction altogether, may exist. Any barrier between the gas and the path's start wasn't searched for in DFT.", "zero_point_terms": "They are harmonic, from the vibrations of 18 atoms at and around the reacting bonds, with all the others held. Each is for r²SCAN+rVV10's own states, and needn't suit a method whose value is between others. None is given for a value whose free molecule isn't wholly among those atoms.", "warnings": "The optimiser's points go through the program's interface for dynamics, which can warn of a trajectory's energy whenever the search jumps to an unrelated structure. A real change of electronic state at a given structure shows against its single point, and is then listed as a doubt."}, "known_errors": ["This sort of step missed our check against measurements. Against 4 measured apparent activation energies, of silanes with silica's OH and of water with Al–CH₃, with zero-point terms added, r²SCAN+rVV10 was off by 0.27 eV on average (31% of their mean size), and too low in 2. On the same structures the error was 0.26 eV (30%) in HSE06-D3(BJ), 0.28 eV (33%) in rev-vdW-DF2, 0.48 eV (56%) in RPBE. Of 5 differences over 0.3 eV between those cases, r²SCAN+rVV10 had the right sign in 3, and was off by 0.45 eV (55%) on average. One reference was measured in supercritical CO₂, and one is our slope through two measured rates. No barrier of a metal precursor, or on a nitride, was checked. As a rough test of energies, one molecule's ligand exchanges in r²SCAN+rVV10 released this share of a whole cycle's measured heat, which includes the film's condensation: 72% for Al₂O₃.", "In 97 random steps of this kind, searched with one potential, a second search with twice the tries found a path more than 0.1 eV lower, or one with no barrier, in 16, where barriers averaged 0.9 eV. Three slower ones hadn't ended, and neither search can find a mechanism that wasn't among its routes.", "On our structures, mostly of non-metals, VASP's single points repeated 133 of r²SCAN+rVV10's barriers to 0.008 eV on average (1% of their mean size), and 159 reaction energies to 0.012 eV (1%). A finer k-mesh moved such values by under 0.01 eV on average (under 1%), and by 0.17 eV at most.", "Energies are electronic ones, extrapolated to no smearing, with no zero-point, thermal or entropy terms and no spin–orbit coupling. They hold for this slab and coverage, and the slab's size wasn't varied for this case."], "reacting_bonds": {"site_and_mechanism": "at an OH bonded to one Ga, with that group's own hydrogen", "bonds_to_form": ["H168–C171", "Ga169–O154"], "bonds_to_break": ["O154–H168", "Ga169–C171"]}, "outcome": "One saddle was found on the path.", "values": [{"quantity": "barrier", "definition": "The energy of the saddle less that of the adsorbed complex. The path itself starts 0.07 eV above the latter, and no barrier between those two was calculated.", "eV": {"r²SCAN+rVV10": 0.9, "HSE06-D3(BJ)": 0.96, "rev-vdW-DF2": 0.84, "RPBE": 0.93}, "agreement": "The slab's 3 methods with dispersion span 0.12 eV, or 13% of r²SCAN+rVV10's value.", "zero_point_term_to_add_eV": {"r²SCAN+rVV10": -0.14}}, {"quantity": "saddle's energy from the gas", "definition": "The energy of the saddle less that of the reactants apart. It's negative where the saddle lies below the gas's level.", "eV": {"r²SCAN+rVV10": -0.55, "HSE06-D3(BJ)": -0.42, "rev-vdW-DF2": -0.31, "RPBE": 1.45}, "agreement": "The slab's 3 methods with dispersion agree on the sign, and span 0.24 eV, or 44% of r²SCAN+rVV10's value. RPBE, without dispersion, has the opposite sign to r²SCAN+rVV10."}, {"quantity": "reverse barrier", "definition": "The energy of the saddle less that of the path's end.", "eV": {"r²SCAN+rVV10": 1.87, "HSE06-D3(BJ)": 1.89, "rev-vdW-DF2": 1.8, "RPBE": 1.96}, "agreement": "The slab's 3 methods with dispersion span 0.09 eV, or 5% of r²SCAN+rVV10's value.", "zero_point_term_to_add_eV": {"r²SCAN+rVV10": -0.14}}, {"quantity": "largest rise", "definition": "Each method's own largest rise from one state to a later one, between the reactants and the products, among the states that it calculated. In r²SCAN+rVV10 it's from the adsorbed complex to the saddle.", "eV": {"r²SCAN+rVV10": 0.9, "HSE06-D3(BJ)": 0.96, "rev-vdW-DF2": 0.84, "RPBE": 1.45}, "agreement": "The slab's 3 methods with dispersion span 0.12 eV, or 13% of r²SCAN+rVV10's value.", "zero_point_term_to_add_eV": {"r²SCAN+rVV10": -0.14}}, {"quantity": "adsorption energy", "definition": "The energy of the adsorbed complex less that of the reactants apart. It's negative where the gas binds, before it reacts. Only places near the reacting sites were searched.", "eV": {"r²SCAN+rVV10": -1.45, "HSE06-D3(BJ)": -1.38, "rev-vdW-DF2": -1.15, "RPBE": 0.52}, "agreement": "The slab's 3 methods with dispersion agree on the sign, and span 0.30 eV, or 21% of r²SCAN+rVV10's value. RPBE, without dispersion, has the opposite sign to r²SCAN+rVV10."}, {"quantity": "reaction energy", "definition": "The energy of the products apart less that of the reactants apart. It's negative where the step releases energy. The surface after was relaxed from this path's end, and may not be in its lowest form.", "eV": {"r²SCAN+rVV10": -2.14, "HSE06-D3(BJ)": -2.02, "rev-vdW-DF2": -1.88, "RPBE": -0.74}, "agreement": "The slab's 3 methods with dispersion agree on the sign, and span 0.26 eV, or 12% of r²SCAN+rVV10's value. RPBE, without dispersion, has the same sign as r²SCAN+rVV10."}, {"quantity": "reaction energy to the lowest product found", "definition": "The same equation's energy, to the lowest product of a separate search over sites and conformers, which a learned potential proposed and DFT relaxed. No path to that product was calculated. This case's series take this value. Its route or site, before it relaxed: at an OH bonded to one Ga, with the proton of a neighbour, an OH bonded to one Ga. In it O158 is bonded to Ga142 and Ga169; O160 is bonded to H165, Ga144 and Ga169; Ga169 is bonded to O158, C171, C191 and O160.", "eV": {"r²SCAN+rVV10": -2.37, "HSE06-D3(BJ)": -2.33, "rev-vdW-DF2": -2.1, "RPBE": -1.29}, "agreement": "The slab's 3 methods with dispersion agree on the sign, and span 0.27 eV, or 11% of r²SCAN+rVV10's value. RPBE, without dispersion, has the same sign as r²SCAN+rVV10."}, {"quantity": "reaction energy before anything leaves", "definition": "The energy of the path's end less that of the reactants apart.", "eV": {"r²SCAN+rVV10": -2.42, "HSE06-D3(BJ)": -2.32, "rev-vdW-DF2": -2.11, "RPBE": -0.51}, "agreement": "The slab's 3 methods with dispersion agree on the sign, and span 0.31 eV, or 13% of r²SCAN+rVV10's value. RPBE, without dispersion, has the same sign as r²SCAN+rVV10."}, {"quantity": "desorption energy of what leaves", "definition": "The energy of the products apart less that of the path's end. It includes the surface's relaxation afterwards, and no barrier to it was searched for.", "eV": {"r²SCAN+rVV10": 0.28, "HSE06-D3(BJ)": 0.29, "rev-vdW-DF2": 0.23, "RPBE": -0.23}, "agreement": "The slab's 3 methods with dispersion agree on the sign, and span 0.06 eV, or 21% of r²SCAN+rVV10's value. RPBE, without dispersion, has the opposite sign to r²SCAN+rVV10.", "zero_point_term_to_add_eV": {"r²SCAN+rVV10": -0.03}}], "rate_constants": {"about": "log₁₀ of rates in s⁻¹ over one saddle at one site, by harmonic transition-state theory. Each takes its method's energies, and r²SCAN+rVV10's quantum vibrations of the atoms that the zero-point terms cover, with those under 50 cm⁻¹ raised to that. The spread is that of the methods with dispersion. It isn't the whole error, since tunnelling, other paths, anharmonic motion and the other atoms' entropy are left out. None is given where a barrier is too low for the theory, or from a molecule that the method binds by under 3kT. They haven't been checked against measurements, and aren't rates of growth or etching.", "tables": [{"of": "From the adsorbed complex over the saddle. The molecule can desorb instead, so this doesn't rank gases by how readily they react.", "rates": [{"celsius": 100, "log10_per_second": {"r²SCAN+rVV10": 2.6, "HSE06-D3(BJ)": 1.7, "rev-vdW-DF2": 3.3, "RPBE": null}, "spread_in_decades": 1.6}, {"celsius": 200, "log10_per_second": {"r²SCAN+rVV10": 4.8, "HSE06-D3(BJ)": 4.1, "rev-vdW-DF2": 5.4, "RPBE": null}, "spread_in_decades": 1.3}, {"celsius": 300, "log10_per_second": {"r²SCAN+rVV10": 6.3, "HSE06-D3(BJ)": 5.7, "rev-vdW-DF2": 6.7, "RPBE": null}, "spread_in_decades": 1.0}, {"celsius": 400, "log10_per_second": {"r²SCAN+rVV10": 7.3, "HSE06-D3(BJ)": 6.8, "rev-vdW-DF2": 7.7, "RPBE": null}, "spread_in_decades": 0.9}]}, {"of": "Backwards from the path's end over the saddle. The molecule can desorb instead, so this doesn't rank gases by how readily they react.", "rates": [{"celsius": 100, "log10_per_second": {"r²SCAN+rVV10": -11.5, "HSE06-D3(BJ)": -11.9, "rev-vdW-DF2": -10.7, "RPBE": null}, "spread_in_decades": 1.2}, {"celsius": 200, "log10_per_second": {"r²SCAN+rVV10": -6.6, "HSE06-D3(BJ)": -6.9, "rev-vdW-DF2": -5.9, "RPBE": null}, "spread_in_decades": 1.0}, {"celsius": 300, "log10_per_second": {"r²SCAN+rVV10": -3.4, "HSE06-D3(BJ)": -3.6, "rev-vdW-DF2": -2.8, "RPBE": null}, "spread_in_decades": 0.8}, {"celsius": 400, "log10_per_second": {"r²SCAN+rVV10": -1.1, "HSE06-D3(BJ)": -1.3, "rev-vdW-DF2": -0.6, "RPBE": null}, "spread_in_decades": 0.7}]}]}, "states": {"about": "All of these are r²SCAN+rVV10's, unless a key names another method. An atom's number is its place in the cell, and a bonded neighbour is any atom within about 1.3 times the sum of the covalent radii, which at a saddle can be a mere contact. Energies count from the surface before the step, with any arriving gas far away. An imaginary wavenumber is from DFT's curvature along a direction that the optimiser's model gave, so its size is a lower limit. Stiff vibrations are the harmonic ones above 1300 cm⁻¹, of the atoms around the reacting bonds alone. A slab's gap and edges are those of the whole thin slab at its k-points, surface states and underside included, so they aren't the material's own. Where a molecule has no bound empty level, its LUMO is a state of its box. The dipole is the whole cell's, and is positive where its positive end is on top.", "in_order": [{"state": "the surface before the step", "is": "a minimum", "lengths_Å": {"O154–H168": 0.96}, "stiff_vibrations_per_cm": [3849], "bonded_neighbours_Å": {"O154": "H168 0.96, Ga126 1.89", "H168": "O154 0.96"}, "bader_charges_e": {"O154": -1.26, "H168": 0.58}, "gap_eV": {"r²SCAN+rVV10": 3.46, "HSE06-D3(BJ)": 4.69}, "band_edges_from_the_vacuum_eV": {"r²SCAN+rVV10": {"highest_filled": -6.92, "lowest_empty": -3.46}, "HSE06-D3(BJ)": {"highest_filled": -7.78, "lowest_empty": -3.09}}, "dipole_e_Å": -0.04}, {"state": "the arriving gas", "is": "a molecule of GaC₉H₂₁", "lengths_Å": {"Ga169–C171": 1.99}, "bonded_neighbours_Å": {"Ga169": "C181 1.99, C191 1.99, C171 1.99", "C171": "H176 1.10, C172 1.53, C170 1.53, Ga169 1.99"}, "bader_charges_e": {"Ga169": 1.24, "C171": -0.3}, "homo_lumo_gap_eV": {"r²SCAN+rVV10": 4.19, "HSE06-D3(BJ)": 4.95}}, {"state": "the adsorbed complex", "is": "a minimum off the path, the lowest that was found with the gas whole, which may lie at another site", "energy_eV": -1.45, "lengths_Å": {"Ga169–C171": 2.0, "Ga169–O154": 2.12, "H199–Ga126": 2.52}, "bonded_neighbours_Å": {"Ga126": "O106 1.88, O131 1.89, O154 1.90, O138 1.92, O114 2.06", "O154": "H168 0.97, Ga126 1.90, Ga169 2.12", "Ga169": "C191 2.00, C171 2.00, C181 2.01, O154 2.12", "C171": "H176 1.10, C172 1.53, C170 1.53, Ga169 2.00", "H199": "C192 1.10"}, "bader_charges_e": {"Ga126": 2.0, "O154": -1.28, "Ga169": 1.34, "C171": -0.29, "H199": -0.09, "sum over the atoms from the gas": -0.04}, "gap_eV": {"r²SCAN+rVV10": 1.19, "HSE06-D3(BJ)": 2.08}, "dipole_e_Å": -0.5}, {"state": "the path's start", "is": "a minimum", "energy_eV": -1.38, "lengths_Å": {"H168–C171": 2.96, "Ga169–O154": 2.17, "O154–H168": 0.97, "Ga169–C171": 2.0}}, {"state": "the saddle", "is": "a saddle", "energy_eV": -0.55, "lengths_Å": {"H168–C171": 1.45, "Ga169–O154": 2.03, "O154–H168": 1.21, "Ga169–C171": 2.29}, "angles_deg": {"O154–H168–C171": 167, "Ga169–C171–H168": 53, "H168–O154–Ga169": 63, "C171–Ga169–O154": 75}, "imaginary_wavenumber_per_cm": 1234, "bonded_neighbours_Å": {"O154": "H168 1.21, Ga126 1.85, Ga169 2.03", "H168": "O154 1.21, Ga169 1.82", "Ga169": "H168 1.82, C191 1.98, C181 1.99, C171 2.29, O154 2.03", "C171": "H176 1.10, C172 1.53, C170 1.54, Ga169 2.29"}, "bader_charges_e": {"O154": -1.3, "H168": 0.44, "Ga169": 1.39, "C171": -0.36}, "gap_eV": {"r²SCAN+rVV10": 1.94, "HSE06-D3(BJ)": 2.84}, "dipole_e_Å": -0.06}, {"state": "the path's end", "is": "a minimum", "energy_eV": -2.42, "lengths_Å": {"H168–C171": 1.1, "Ga169–O154": 1.87, "O154–H168": 2.84, "Ga169–C171": 3.95}, "bonded_neighbours_Å": {"O154": "Ga126 1.84, Ga169 1.87", "H168": "C171 1.10", "Ga169": "O154 1.87, O156 2.18, C191 1.98, C181 1.99", "C171": "H176 1.09, H168 1.10, C170 1.52, C172 1.52"}, "bader_charges_e": {"O154": -1.31, "H168": -0.03, "Ga169": 1.48, "C171": 0.08}, "gap_eV": {"r²SCAN+rVV10": 2.21, "HSE06-D3(BJ)": 3.11}, "dipole_e_Å": -0.05, "other_bonds_since_the_reactants": "O156–Ga169 formed"}, {"state": "the surface after the step", "is": "a minimum", "lengths_Å": {"Ga169–O154": 1.89}, "stiff_vibrations_per_cm": [2993, 2997], "bonded_neighbours_Å": {"O154": "Ga126 1.86, Ga169 1.89", "Ga169": "O154 1.89, O156 2.20, C181 1.99, C191 1.99"}, "bader_charges_e": {"O154": -1.32, "Ga169": 1.46}, "gap_eV": {"r²SCAN+rVV10": 2.5, "HSE06-D3(BJ)": 3.4}, "band_edges_from_the_vacuum_eV": {"r²SCAN+rVV10": {"highest_filled": -5.85, "lowest_empty": -3.35}, "HSE06-D3(BJ)": {"highest_filled": -6.39, "lowest_empty": -2.99}}, "dipole_e_Å": 0.03, "other_bonds_since_the_reactants": "O156–Ga169 formed"}, {"state": "the leaving gas", "is": "a molecule of C₃H₈", "lengths_Å": {"H168–C171": 1.09}, "bonded_neighbours_Å": {"H168": "C171 1.09", "C171": "H176 1.09, H168 1.09, C170 1.52, C172 1.52"}, "bader_charges_e": {"H168": -0.03, "C171": 0.09}, "homo_lumo_gap_eV": {"r²SCAN+rVV10": 7.93, "HSE06-D3(BJ)": 8.32}}]}, "structures": {"about": "Positions in Å of the reacting groups and the atoms that hold them, with the vacuum along +z. The slab is periodic in its plane, so two bonded atoms may be printed a cell apart. The minima and saddles are r²SCAN+rVV10's.", "the path's start": "Ga126 8.98 4.01 15.52; O154 10.19 4.19 16.99; O156 10.16 7.53 16.96; H168 10.82 3.45 16.90; Ga169 10.25 4.43 19.14; C170 10.36 2.21 20.99; C171 9.91 2.50 19.56; C172 8.44 2.14 19.38; H173 9.82 2.84 21.71; H174 10.16 1.17 21.28; H175 11.43 2.39 21.14; H176 10.51 1.87 18.89; H177 7.80 2.75 20.01; H178 8.24 1.09 19.64; H179 8.11 2.27 18.34; C180 13.07 3.91 18.51; C181 12.21 4.89 19.30; C182 12.66 6.32 19.03; H183 14.13 4.01 18.77; H184 12.97 4.10 17.43; H185 12.80 2.86 18.68; H186 12.39 4.68 20.37; H187 12.10 7.06 19.61; H188 13.73 6.46 19.27; H189 12.54 6.58 17.98; C190 7.58 5.74 18.77; C191 8.75 5.61 19.74; C192 9.18 6.98 20.26; H193 6.69 6.16 19.25; H194 7.83 6.41 17.94; H195 7.29 4.78 18.33; H196 8.38 5.03 20.60; H197 9.63 7.58 19.46; H198 8.33 7.54 20.67; H199 9.93 6.90 21.05", "the saddle": "Ga126 8.98 4.03 15.55; O154 10.03 4.26 17.06; O156 10.24 7.51 17.03; H168 9.91 3.52 18.01; Ga169 10.17 5.09 18.91; C170 10.12 2.92 20.74; C171 9.64 2.89 19.29; C172 8.13 2.64 19.22; H173 9.71 3.76 21.31; H174 9.81 2.01 21.27; H175 11.21 2.98 20.82; H176 10.14 2.03 18.83; H177 7.56 3.44 19.70; H178 7.86 1.70 19.73; H179 7.78 2.55 18.19; C180 12.89 4.11 18.52; C181 12.13 5.23 19.23; C182 12.76 6.59 18.93; H183 13.95 4.12 18.80; H184 12.83 4.24 17.43; H185 12.50 3.11 18.75; H186 12.22 5.06 20.31; H187 12.24 7.41 19.42; H188 13.81 6.61 19.24; H189 12.75 6.79 17.85; C190 7.48 6.36 18.70; C191 8.64 6.11 19.66; C192 9.12 7.41 20.31; H193 6.62 6.79 19.22; H194 7.76 7.06 17.91; H195 7.14 5.44 18.21; H196 8.28 5.46 20.46; H197 9.54 8.10 19.57; H198 8.28 7.93 20.80; H199 9.89 7.24 21.07", "the path's end": "Ga126 9.03 4.05 15.59; O154 10.13 4.44 17.01; O156 10.34 7.44 17.12; H168 9.31 3.03 19.33; Ga169 10.28 5.68 18.40; C170 8.30 2.51 21.17; C171 8.48 2.39 19.67; C172 7.22 2.75 18.89; H173 8.01 3.53 21.46; H174 7.51 1.84 21.52; H175 9.22 2.26 21.71; H176 8.78 1.37 19.41; H177 6.91 3.78 19.11; H178 6.39 2.09 19.17; H179 7.39 2.66 17.82; C180 12.85 4.28 18.50; C181 12.14 5.51 19.08; C182 12.97 6.77 18.85; H183 13.86 4.17 18.92; H184 12.95 4.39 17.41; H185 12.31 3.35 18.69; H186 12.05 5.36 20.16; H187 12.50 7.66 19.28; H188 13.97 6.68 19.27; H189 13.09 6.96 17.78; C190 7.46 6.63 18.59; C191 8.68 6.25 19.43; C192 9.07 7.40 20.37; H193 6.61 6.89 19.22; H194 7.67 7.51 17.96; H195 7.15 5.83 17.92; H196 8.41 5.39 20.05; H197 9.36 8.30 19.81; H198 8.24 7.69 21.01; H199 9.91 7.14 21.02"}, "run_times": ["search for the step's paths with the learned potential PET-MAD and D3(BJ) (199 atoms): 11,749 s on 16 vCPUs (AMD EPYC).", "first guesses at the step's saddles with the learned potential PET-MAD and D3(BJ) (199 atoms): 839 s on 16 vCPUs (AMD EPYC).", "searches for saddles and their ends with a learned potential, and not DFT, 3 runs (199 atoms): 43 to 231 s each on one shared H100.", "turning groups about their bonds, with no energies: 6 s on 4 vCPUs (AMD EPYC).", "relaxations with a learned potential, and not DFT, 2 runs (188 to 199 atoms): 45 to 54 s each on one shared H100.", "checks of the proposed structures with the learned potential PET-MAD and D3(BJ), 2 runs (199 atoms): 77 to 533 s each on 8 vCPUs (AMD EPYC, Intel Xeon).", "r²SCAN+rVV10 relaxation in our DFT code, with the learned potential PET-MAD choosing the steps, 12 runs (168 to 199 atoms): 45 to 379 s each on 16 vCPUs (AMD EPYC, Intel Xeon).", "r²SCAN+rVV10 single point in our DFT code, with a search for lower electronic states, 15 runs (168 to 199 atoms): 81 to 300 s each on 16 vCPUs (AMD EPYC, AMD EPYC 9755, Intel Xeon, Intel Xeon 6975P-C, Intel Xeon Platinum 8488C).", "r²SCAN+rVV10 relaxation of a molecule in our DFT code, with the learned potential PET-MAD choosing the steps (31 atoms): 44 s on 16 vCPUs (AMD EPYC).", "r²SCAN+rVV10 single point of a molecule in our DFT code, with a search for lower electronic states (31 atoms): 73 s on 16 vCPUs (Intel Xeon).", "r²SCAN+rVV10 search for saddles and their ends in our DFT code, with the learned potential PET-MAD choosing the steps (199 atoms): 3,802 s on 16 vCPUs (Intel Xeon).", "search for the lowest product with the learned potential PET-MAD and D3(BJ) (199 atoms): 732 s on 16 vCPUs (Intel Xeon).", "r²SCAN+rVV10 relaxation of a molecule in our DFT code, with the learned potential PET-MAD choosing the steps, 2 runs (11 atoms): 37 to 115 s each on 8 vCPUs (AMD EPYC, Intel Xeon).", "r²SCAN+rVV10 single point of a molecule in our DFT code, with a search for lower electronic states, 2 runs (11 atoms): 21 to 50 s each on 8 vCPUs (AMD EPYC, AMD EPYC 9755).", "rev-vdW-DF2 single point in our DFT code, with a search for lower electronic states, 2 runs (168 to 188 atoms): 69 to 195 s each on 16 vCPUs (AMD EPYC, Intel Xeon).", "RPBE single point in our DFT code, with a search for lower electronic states, 2 runs (168 to 188 atoms): 55 to 67 s each on 16 vCPUs (AMD EPYC, Intel Xeon).", "HSE06-D3(BJ) single point in our DFT code, with a search for lower electronic states (188 atoms): 938 s on 16 vCPUs (Intel Xeon Platinum 8259CL).", "ωB97M-V single point in our DFT code, with a search for lower electronic states (188 atoms): 2,276 s on 16 vCPUs (Intel Xeon).", "rev-vdW-DF2 single point of a molecule in our DFT code, with a search for lower electronic states (31 atoms): 35 s on 16 vCPUs (Intel Xeon).", "RPBE single point of a molecule in our DFT code, with a search for lower electronic states (31 atoms): 13 s on 16 vCPUs (AMD EPYC).", "HSE06-D3(BJ) single point of a molecule in our DFT code, with a search for lower electronic states (31 atoms): 113 s on 16 vCPUs (AMD EPYC 9755).", "rev-vdW-DF2 single point of a molecule in our DFT code, with a search for lower electronic states (11 atoms): 38 s on 8 vCPUs (Intel Xeon).", "RPBE single point of a molecule in our DFT code, with a search for lower electronic states (11 atoms): 18 s on 8 vCPUs (Intel Xeon).", "HSE06-D3(BJ) single point of a molecule in our DFT code, with a search for lower electronic states (11 atoms): 41 s on 8 vCPUs (Intel Xeon).", "HSE06-D3(BJ) single point in our DFT code, with a search for lower electronic states (168 atoms): 19 s on one H200.", "rev-vdW-DF2 single points on 4 structures in our DFT code, with a search for lower electronic states (199 atoms): 278 s on 16 vCPUs (AMD EPYC).", "RPBE single points on 4 structures in our DFT code, with a search for lower electronic states (199 atoms): 208 s on 16 vCPUs (AMD EPYC).", "HSE06-D3(BJ) single points on 4 structures in our DFT code, with a search for lower electronic states (199 atoms): 2,736 s on 16 vCPUs (Intel Xeon).", "r²SCAN+rVV10 force constants by finite differences in our DFT code, 6 runs (31 to 199 atoms): 423 to 1,352 s each on 16 vCPUs (AMD EPYC, Intel Xeon).", "r²SCAN+rVV10 force constants by finite differences in our DFT code (11 atoms): 446 s on 8 vCPUs (Intel Xeon)."]}